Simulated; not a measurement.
{"series": "Substitutes for Sb, and its vacancy, at the 90° Shockley partial (Sb core; double period) in GaSb", "what_changes": "the defect", "about": "These values are gathered from the members' own records, and the series may have further members that aren't given here. A pair of members is compared in the methods that have both. The methods disagree on it if two put it in opposite orders, each by more than any stated margin, and it's otherwise too close to tell if one is within that margin. Signs are counted likewise. A percentage is null where the mean size is within the margin. Agreement between methods doesn't show that they're right.", "quantities": [{"quantity": "the binding energy at the best place found, with the Fermi level at mid-gap unless a note says otherwise, in eV (positive for attraction)", "methods_and_checks": ["Plane-wave PAW DFT, on periodic arrays of dislocations 1 to 4 nm apart. r²SCAN relaxed the structures, and the other methods are single points. This kind of calculation missed its small check against measurements. In Si, r²SCAN binds neutral O 44% and neutral B 90% more strongly than measured, and neutral Au 53% more weakly, though measurements average over sites. A weaker check of sites, mostly against images of nitride alloys, passed with 9 of 10: in eight cases in GaN, AlN and diamond (four from one experiment) r²SCAN puts the solute on the observed side of the core, as its size alone would, and in GaN it picks the dislocation that gathers more Al, but not the one that gathers more Mg. Binding energies in other hosts, and the charge levels, are unchecked."], "members": [{"member": "vacancy", "note": "Its charge is −3 at the core and −3 in the perfect crystal. In r²SCAN the clean cell would itself take up charge at that Fermi level, so the neutral line isn't the true reference there. Its record lists other doubts.", "r²SCAN": 1.92, "HSE06": 2.08, "dielectric-dependent r²SCAN hybrid": 1.99}, {"member": "C", "note": "Its charge is −1 at the core and −1 in the perfect crystal. In r²SCAN the clean cell would itself take up charge at that Fermi level, so the neutral line isn't the true reference there. Its record lists other doubts.", "r²SCAN": 0.93, "HSE06": 0.98, "dielectric-dependent r²SCAN hybrid": 0.97}, {"member": "N", "note": "Its charge is −2 at the core and 0 in the perfect crystal. In r²SCAN the clean cell would itself take up charge at that Fermi level, so the neutral line isn't the true reference there. Its record lists other doubts.", "r²SCAN": 1.23, "HSE06": 1.25, "dielectric-dependent r²SCAN hybrid": 1.33}, {"member": "O", "note": "Its charge is −1 at the core and −1 in the perfect crystal. In r²SCAN the clean cell would itself take up charge at that Fermi level, so the neutral line isn't the true reference there. Its record lists other doubts.", "r²SCAN": 1.87, "HSE06": 1.94, "dielectric-dependent r²SCAN hybrid": 1.93}, {"member": "Si", "note": "Its charge is −1 at the core and −1 in the perfect crystal. In r²SCAN the clean cell would itself take up charge at that Fermi level, so the neutral line isn't the true reference there. Its record lists other doubts.", "dielectric-dependent r²SCAN hybrid": 0.4}, {"member": "P", "note": "In r²SCAN the clean cell would itself take up charge at that Fermi level, so the neutral line isn't the true reference there. Its record lists other doubts.", "r²SCAN": 0.39, "HSE06": 0.4, "dielectric-dependent r²SCAN hybrid": 0.4}, {"member": "S", "note": "Its charge is −1 at the core and +1 in the perfect crystal. In r²SCAN the clean cell would itself take up charge at that Fermi level, so the neutral line isn't the true reference there. Its record lists other doubts.", "r²SCAN": 1.08, "HSE06": 1.01, "dielectric-dependent r²SCAN hybrid": 1.11}, {"member": "Ga", "note": "Its charge is −2 at the core and −2 in the perfect crystal. In r²SCAN the clean cell would itself take up charge at that Fermi level, so the neutral line isn't the true reference there. Its record lists other doubts.", "r²SCAN": 1.1, "HSE06": 1.22, "dielectric-dependent r²SCAN hybrid": 1.17}, {"member": "Ge", "note": "Its charge is −1 at the core and −1 in the perfect crystal. In r²SCAN the clean cell would itself take up charge at that Fermi level, so the neutral line isn't the true reference there. Its record lists other doubts."}, {"member": "Se", "note": "Its charge is −1 at the core and +1 in the perfect crystal. In r²SCAN the clean cell would itself take up charge at that Fermi level, so the neutral line isn't the true reference there. Its record lists other doubts.", "r²SCAN": 0.9, "HSE06": 0.86, "dielectric-dependent r²SCAN hybrid": 0.94}, {"member": "In", "note": "Its charge is −2 at the core and −2 in the perfect crystal. The guest has left its site and is bonded to Sb, as when it changes places with a neighbour, both at the core and in the perfect crystal. In r²SCAN the clean cell would itself take up charge at that Fermi level, so the neutral line isn't the true reference there. Its record lists other doubts.", "r²SCAN": 1.21, "HSE06": 1.32, "dielectric-dependent r²SCAN hybrid": 1.27}, {"member": "Te", "note": "Its charge is −1 at the core and +1 in the perfect crystal. In r²SCAN the clean cell would itself take up charge at that Fermi level, so the neutral line isn't the true reference there. Its record lists other doubts.", "r²SCAN": 0.68, "HSE06": 0.64, "dielectric-dependent r²SCAN hybrid": 0.72}, {"member": "Bi", "note": "In r²SCAN the clean cell would itself take up charge at that Fermi level, so the neutral line isn't the true reference there. Its record lists other doubts.", "r²SCAN": 0.15, "HSE06": 0.14, "dielectric-dependent r²SCAN hybrid": 0.15}]}]}